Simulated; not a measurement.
{"formula": "ZrSi2O6", "space_group": "C2/c", "property": "surface energy and band edges", "of": {"face": "(1 1 -1)", "termination": "O, with Si at 0.35 Å beneath it as cut"}, "method": {"name": "r²SCAN on a slab, with HSE06 for the band edges that are marked so", "program": "dft", "known_error": "In our tests on ten faces, ionisation energies were on average 0.4 eV off in HSE06 and 0.8 in r²SCAN, and up to 1.1 and 1.7 too low (MgO), and seven faces' affinities 0.3 and 0.4 eV off on average, and up to 0.9 and 1.2; the surface energy is untested."}, "notes": ["The cut parts groups that share a corner in the crystal, and leaves the bridging O on only one of them. Such a face may bond again in a way that wasn't found, and lie much lower.", "The band edges are the crystal's own, and leave out the face's states in the gap.", "The cut breaks 3.9 Si–O (1.61 Å) and 3.9 Zr–O (2.25 Å) bonds per nm², for the two new faces together.", "The slab is bare and stoichiometric. A learned potential (PET-OMat) chose its cut and starting positions, from which r²SCAN relaxed it, with its middle held. A reconstruction may have been missed.", "The remaining notes are on the crystal's structure and ground state.", "The gap in r²SCAN is typically 20 to 30% too narrow, by our tests."], "caution": "Some of these results are doubtful; see the notes after them.", "structure": {"cell": {"a": 9.901, "b": 9.202, "c": 5.373, "beta": 109.2}, "sites": [["Zr", "4e", 0, 0.1175, 0.25], ["Si", "8f", 0.2011, 0.4208, 0.2432], ["O", "8f", 0.1228, 0.0643, 0.6418], ["O", "8f", 0.1447, 0.2553, 0.2124], ["O", "8f", 0.1442, 0.4998, 0.9595]], "relaxed_in": "r²SCAN", "starting_structure": "a calculated one from the Alexandria database", "slab": {"atoms": 90, "thickness_A": 22.8, "surface_cell": {"a": 6.76, "b": 7.55, "gamma": 96.1}}}, "values": {"surface_energy_J_per_m2": 1.03, "ionisation_energy_eV": 8.62, "electron_affinity_eV": 3.04, "ionisation_energy_hse06_eV": 9.46, "electron_affinity_hse06_eV": 2.67, "gap_at_face_eV": 4.93, "filled_surface_states_above_valence_top_eV": 0.65, "tensile_surface_stress_averaged_over_directions_N_per_m": -0.5, "outer_atoms_move_out_from_slab_middle_A": {"O": -0.19}}, "ground_state": {"method": "r²SCAN", "program": "dft", "energy_above_hull_meV_per_atom": 58, "magnetic_order": "none"}, "notes_on_the_results": {"notes": ["Relaxing forms new Si–O bonds of 1.72 Å in place of severed ones.", "It moves Si atoms by up to 1.3 Å, so the values are of a face that has rearranged, and may no longer end as it was cut.", "The surface stress isn't converged with thickness: a thinner slab gives -0.2 N/m."]}, "run_times": {"this_property": ["The learned potential PET-OMat, first guess at the structure, which DFT may not use (18 atoms): 11 s on 4 vCPUs (AMD EPYC).", "The learned potential PET-OMat, screening and relaxations of candidate slabs, 3 runs (at most 128 atoms): from 4.4 min (1 face) to 19 min (14 faces) on 16 vCPUs, summing to 28 min.", "r²SCAN relaxation in a fixed cell (36 atoms, 9 k-points, cell with vacuum, 5 steps): 3 s on one H100 GPU.", "r²SCAN relaxation in a fixed cell (54 atoms, 9 k-points, cell with vacuum, 6 steps): 51 s on 4 vCPUs (Intel Xeon Platinum 8488C).", "r²SCAN single point (36 atoms, 12 k-points, cell with vacuum): 14 s on 16 vCPUs (Intel Xeon).", "r²SCAN single point, 5 runs: from 11 s (36 atoms, 6 k-points, cell with vacuum) to 52 s (54 atoms, 12 k-points, cell with vacuum) on 4 vCPUs, summing to 1.7 min.", "r²SCAN single point with band energies, 3 runs (cell with vacuum): from 31 s (54 atoms, 12 k-points, bands at 29 k-points) to 62 s (90 atoms, 12 k-points, bands at 18 k-points) on 16 vCPUs (AMD EPYC), summing to 2.5 min.", "HSE06 single point with band energies (18 atoms, 24 k-points, bands at 3 k-points): 18 s on 16 vCPUs (Intel Xeon).", "r²SCAN single point with band energies, 2 runs (18 atoms, bands at 1 k-point): 7 s (24 k-points) and 8 s (36 k-points) on 4 vCPUs (Intel Xeon).", "HSE06 single point, 3 runs (cell with vacuum): from 25 s (36 atoms, 6 k-points) to 60 s (54 atoms, 6 k-points) on 16 vCPUs (AMD EPYC), summing to 2.1 min.", "r²SCAN relaxation in a fixed cell, 4 runs (cell with vacuum): from 19 s (54 atoms, 6 k-points, 6 steps) to 47 s (90 atoms, 9 k-points, 7 steps) on 16 vCPUs (AMD EPYC), summing to 2.0 min.", "r²SCAN single point, 6 runs (cell with vacuum): from 9 s (54 atoms, 4 k-points) to 31 s (90 atoms, 9 k-points) on 16 vCPUs (AMD EPYC), summing to 1.8 min.", "Together these used 10 vCPU-hours and 3 s of an H100.", "These runs were for 3 cuts of its faces together."]}}